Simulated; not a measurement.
{"formula": "Au2Ge", "space_group": "C2/m", "property": "relaxed structure and formation energy", "method": {"name": "r²SCAN", "program": "dft", "known_error": "On alloys and other crystals with few anions or none in our tests, it missed measured formation enthalpies by 0.05 eV per atom and volumes by 1.5% on average. Its competing phases and elements may have used any of our builds. Put on one zero, their energies agreed within 0.13 meV per atom in nine of ten, but about one magnetic run in fifty ended in another state."}, "notes": ["A learned potential took the relaxation's first steps, and DFT finished it. No distortion of lower symmetry was looked for, except any that an order of spins or orbitals brings, so the crystal may be unstable against one.", "The values with spin–orbit coupling rest on a further run, with no atom moved. All the others leave it out.", "The hull is built from a list of measured and predicted phases of these elements, in the same method. Most of those were relaxed by a learned potential and then loosely by DFT, which in a few left the potential's cell as it was.", "In our tests the cohesive energies of 22 transition metals missed by 0.4 eV per atom on average, and a compound carries its elements' errors in proportion.", "The states at the Fermi level are averaged over about 0.1 eV.", "A label such as Au1 counts that element's sites, in the structure's order.", "The formation energy is relative to fcc Au and diamond Ge."], "structure": {"cell": {"a": 15.208, "b": 3.406, "c": 4.51, "beta": 107.98}, "sites": [["Au", "4i", 0.0542, 0, 0.31], ["Au", "4i", 0.3838, 0, 0.1472], ["Ge", "4i", 0.2213, 0, 0.2518]], "relaxed_in": "r²SCAN", "before_relaxation": {"source": "a calculated one from the Alexandria database", "space_group": "C2/m", "cell": {"a": 15.534, "b": 3.282, "c": 4.663, "beta": 106.74}, "sites": [["Au", "4i", 0.0537, 0, 0.3049], ["Au", "4i", 0.3849, 0, 0.155], ["Ge", "4i", 0.2213, 0, 0.2482]]}}, "values": {"formation_energy_eV_per_atom": 0.116, "energy_above_hull_meV_per_atom": 116, "cohesive_energy_eV_per_atom": 3.46, "band_gap_eV": 0.0, "states_at_fermi_level_per_eV_per_atom": 0.35, "unenhanced_sommerfeld_coefficient_mJ_per_K2_per_mol_of_atoms": 0.82, "density_g_per_cm3": 13.95, "volume_Å3_per_atom": 18.51, "magnetic_order": "none", "formation_energy_with_spin_orbit_eV_per_atom": 0.116, "band_gap_with_spin_orbit_eV": 0.0, "states_at_fermi_level_with_spin_orbit_per_eV_per_atom": 0.36, "dimensions_of_bonding": 3, "is_polar": false, "nearest_neighbours_Å": {"Au–Ge": 2.63}, "neighbours": {"Au1": "1 Ge at 2.63 Å and 10 Au (8 at 2.72 to 3.04 and 2 at 3.41 Å)", "Au2": "3 Ge (2 at 2.63 and 1 at 2.65 Å) and 6 Au (2 at 2.89, 2 at 3.00 and 2 at 3.04 Å)", "Ge": "4 Au (3 at 2.63 and 1 at 2.65 Å) and 2 Ge at 2.73 Å"}, "lowest_mixture_of_other_formulas": [{"formula": "Au", "share_of_atoms": 0.667}, {"formula": "Ge", "share_of_atoms": 0.333}], "energy_above_that_mixture_meV_per_atom": 116}, "notes_on_the_results": {"notes": ["Another structure of this formula, one built by analogy with a form of Au₂Pb, in space group Pbcn, lies 13 meV per atom above the crystal.", "No lower state came from starting with parallel spins."]}, "run_times": {"relaxation_and_ground_state": ["The learned potential PET-MAD, first guess at the structure, which DFT may not use (6 atoms): 15 s on 4 vCPUs (Intel Xeon).", "r²SCAN single point, 4 runs (6 atoms): from 8 s (280 k-points, light settings) to 19 s (280 k-points, spin-polarised, light settings) on 4 vCPUs (Intel Xeon), summing to 53 s.", "r²SCAN single point (6 atoms, 972 k-points): 16 s on 16 vCPUs (Intel Xeon).", "r²SCAN relaxation, 2 runs (6 atoms, 8 steps): 16 s (336 k-points) and 45 s (972 k-points) on 16 vCPUs (Intel Xeon).", "r²SCAN single point with band energies (6 atoms, 405 k-points, bands at 528 k-points): 14 s on 16 vCPUs (Intel Xeon).", "r²SCAN single point with density of states (6 atoms, 196 k-points, 1,568-point k-mesh for the density of states): 9 s on 16 vCPUs (Intel Xeon).", "r²SCAN+SOC single point with density of states (6 atoms, 196 k-points, 1,568-point k-mesh for the density of states): 40 s on 16 vCPUs (Intel Xeon).", "Together these used 42 vCPU-minutes."]}}